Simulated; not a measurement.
{"formula": "K4Nb2S11", "space_group": "Pca2_1", "property": "relaxed structure and ground state", "method": {"name": "vdW-DF-cx", "program": "VASP 6.6.1", "in_general": "The crystal is relaxed with density functional theory in VASP, a plane-wave PAW code, using vdW-DF-cx, a nonlocal van der Waals functional, with spin. DFT starts from a learned potential's guess (PET-MAD or PET-OMat) where that lies near the starting structure, and from the starting structure too where the guess goes far. A few collinear magnetic orders are tried wherever a moment survives, and the relaxation keeps the starting symmetry unless such an order lowers it. All this is at 0 K, for perfectly ordered crystals, without zero-point energy, spin–orbit coupling or a Hubbard U. VASP gives the energies, forces and stresses, and our own optimiser moves the atoms and the cell, with the stress corrected for the finite cutoff."}, "structure": {"cell": {"a": 13.105, "b": 7.429, "c": 17.814}, "sites": [["K", "4a", 0.0377, 0.2089, 0], ["K", "4a", 0.0845, 0.1824, 0.2993], ["K", "4a", 0.2123, 0.8017, 0.1514], ["K", "4a", 0.2245, 0.6511, 0.8989], ["Nb", "4a", 0.0627, 0.2589, 0.7452], ["Nb", "4a", 0.1217, 0.2041, 0.5583], ["S", "4a", 0.0194, 0.4688, 0.6419], ["S", "4a", 0.0212, 0.0225, 0.6505], ["S", "4a", 0.0472, 0.759, 1.0046], ["S", "4a", 0.0629, 0.4031, 0.4522], ["S", "4a", 0.0842, 0.7449, 0.3098], ["S", "4a", 0.1022, 0.5805, 0.7307], ["S", "4a", 0.1624, 0.0108, 0.7989], ["S", "4a", 0.1835, 0.2552, 0.8541], ["S", "4a", 0.191, 0.9746, 0.494], ["S", "4a", 0.235, 0.4131, 0.0755], ["S", "4a", 0.2452, 0.2314, 0.6638]], "relaxed_in": "vdW-DF-cx", "starting_structure": "a measured one from the Crystallography Open Database", "before_relaxation": {"space_group": "Pca2_1", "cell": {"a": 13.107, "b": 7.471, "c": 17.966}, "sites": [["K", "4a", 0.0452, 0.2098, 0], ["K", "4a", 0.0868, 0.179, 0.2975], ["K", "4a", 0.2196, 0.805, 0.1467], ["K", "4a", 0.2297, 0.6535, 0.8939], ["Nb", "4a", 0.0589, 0.259, 0.7413], ["Nb", "4a", 0.1165, 0.2082, 0.5527], ["S", "4a", 0.0139, 0.4718, 0.6401], ["S", "4a", 0.019, 0.0261, 0.6455], ["S", "4a", 0.0513, 0.7569, 0.9962], ["S", "4a", 0.0571, 0.4064, 0.4484], ["S", "4a", 0.084, 0.744, 0.3036], ["S", "4a", 0.0963, 0.5806, 0.7279], ["S", "4a", 0.1587, 0.0143, 0.7973], ["S", "4a", 0.179, 0.2597, 0.8488], ["S", "4a", 0.1853, 0.9848, 0.4884], ["S", "4a", 0.2408, 0.4174, 0.0695], ["S", "4a", 0.2427, 0.2385, 0.656]]}}, "values": {"volume_Å3_per_atom": 25.51, "density_g_per_cm3": 2.66, "formation_energy_eV_per_atom": -0.977, "band_gap_eV": 1.38, "least_direct_gap_eV": 1.38, "magnetic_order": "none"}, "measured": ["Measured at 293 K: a = 13.107 Å, b = 7.471 Å and c = 17.966 Å (European Journal of Solid State and Inorganic Chemistry 33, 527, 1996; COD 4030817). The relaxed volume is 1.4% smaller. In the measured cell, the relaxed fractional coordinates put every atom within 0.13 Å of its measured place."], "notes_on_the_results": {"notes": ["Relaxed K₄Nb₂S₁₁: space group Pca2_1, 68 atoms in the primitive cell, 25.51 Å³ per atom, 2.66 g/cm³", "Neighbours: K1 has 9 S at 3.24 to 3.96 Å and 1 Nb at 3.85 Å [2 more S at 4.08 to 4.09 Å]. K2 has 8 S at 3.19 to 3.55 Å [3 more S at 4.05 to 4.07 Å]. K3 has 10 S at 3.20 to 3.86 Å [2 more S at 4.28 to 4.30 Å]. K4 has 8 S at 3.05 to 3.61 Å [1 more S at 3.91 Å]. Nb1 has 7 S (6 at 2.24 to 2.50 and 1 at 2.80 Å) [distorted NbS₇ pentagonal bipyramid]. Nb2 has 7 S at 2.24 to 2.81 Å [distorted NbS₇ pentagonal bipyramid]. S1 and S11 have 1 S at 2.09 Å, 2 Nb (1 at 2.48 to 2.49 and 1 at 2.80 to 2.81 Å) and 2 K at 3.25 to 3.65 Å. S2 has 2 Nb at 2.50 Å (87° apart) and 4 K (3 at 3.28 to 3.36 and 1 at 3.86 Å). S3, S4, S6, S8 and S10 have 1 S at 2.08 to 2.10 Å, 1 Nb at 2.43 to 2.52 Å (S–S–Nb 63 to 67°) and 3 K at 3.10 to 3.61 Å. S5 has 1 Nb at 2.24 Å and 4 K (3 at 3.05 to 3.31 and 1 at 3.76 Å). S7 has 1 S at 2.08 Å, 1 Nb at 2.45 Å (S–S–Nb 66°) and 4 K at 3.31 to 3.55 Å. S9 has 1 Nb at 2.24 Å and 5 K (3 at 3.14 to 3.33 and 2 at 3.96 to 4.05 Å). The shortest Nb–Nb distance is 3.44 Å.", "Formation energy: −0.977 eV per atom, from bcc K (space group Im-3m), bcc Nb (space group Im-3m) and orthorhombic S₈ (space group Fddd).", "Magnetism: no moments survive from a start with parallel spins.", "Band gap (vdW-DF-cx): 1.38 eV, direct, at the zone-boundary point k = (0, 0.5, 0). The conduction bands are as low at a point near k = (0.22, 0.5, 0), to within 0.01 eV. Here k is in the reciprocal axes of the conventional cell."]}, "run_times": {"this_calculation": ["The learned potential PET-MAD, first guess at the structure, which DFT may not use (68 atoms): 13 s on 4 vCPUs (Intel Xeon).", "VASP, vdW-DF-cx single point, 2 runs (68 atoms): 20 min (16 k-points) and 36 min (4 k-points, spin-polarised, light settings) on 32 vCPUs (AMD EPYC).", "The learned potential PET-OMat, finite-difference Hessian to precondition DFT's relaxation (68 atoms): 20 s on 4 vCPUs (Intel Xeon).", "VASP, vdW-DF-cx relaxation (68 atoms, 4 k-points, 5 steps): 54 min on 32 vCPUs (AMD EPYC).", "VASP, vdW-DF-cx single point with band energies (68 atoms, 6 k-points, bands at 53 k-points): 1.9 h on 32 vCPUs (AMD EPYC).", "Together these used 119 vCPU-hours."]}}